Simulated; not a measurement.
{"material": "Cu(111) on MgB-ended MgB₂(10−14) (aluminium diboride structure)", "family": "metal films on borides", "design": {"metal": "Cu(111)", "substrate": "MgB2(10-14):MgB"}, "interface": "Cu(111) on MgB-ended MgB₂(10−14) (aluminium diboride structure)", "metal_structure": "fcc", "model": "A clean film on a clean face, at 0 K. It is strained to a common cell with at least six of its atoms to a layer, and never to a smaller one or a multiple of that, even where the two lattices match, so it usually meets the face at many different sites. The work of adhesion is the work to part them, or twice the metal's surface energy if that is less. The contact angle follows from it by the Young–Dupré equation.", "method": "r²SCAN+rVV10 with PAW at 450 eV, in the DFT code. The learned potential PET-MAD searched for the face's reconstruction and the film's placing, and DFT relaxed the lowest that it found, with the ceramic's lower half held and the film's outer layers rigid. There is no dipole correction. Each material's crystal and surface energy, and an insulator's band edges, were calculated once beforehand, and aren't among this design's timed runs.", "check_against_measurements": {"summary": "The work of adhesion was compared with published wetting, mostly read at second hand (Samsonov 1973, Passerone 2006 and 2007, and others). Nearly all is of liquid drops, whose works were divided by 0.78, the median ratio of the liquids' measured tensions to the calculated surface energies. On 18 pairs, changes were 1.21 J/m² off, against 1.36 for predicting none. All 18 were calculated to wet fully, though 13 were measured at over 90°, perhaps on oxidised faces. Each value is then twice the metal's surface energy, whatever the substrate. With one disputed pair, Cu on TiB₂, the method is no better than predicting no change. The height is unchecked. Those pairs are all on TiB₂, ZrB₂ and HfB₂, so the other borides are unchecked, as are films of Sb, Bi and compounds.", "properties": {"work of adhesion": {"bar": "missed, with an error in a change of 1.21 J/m² where at most 0.45 was allowed, and 55% of signs right where 80% were needed", "least_change_taken_as_resolved": "1.3 J/m²"}}}, "warnings": ["This face's ending names its highest atoms, or an ionic crystal's highest cation, which needn't make up its whole outer plane."], "work_of_adhesion_J_per_m2": 2.52, "work_to_part_J_per_m2": 2.52, "work_to_part_before_sides_relax_J_per_m2": 3.16, "work_to_part_by_PET_MAD_J_per_m2": 2.16, "given_back_as_sides_relax_J_per_m2": {"film": 0.38, "ceramic": 0.25}, "contact_angle_degrees": 69, "metal_surface_energy_J_per_m2": 1.85, "ceramic_surface_energy_mean_of_both_faces_J_per_m2": 2.19, "first_layer_above_highest_ceramic_atom_angstrom": 1.65, "first_layer_to_nearest_ceramic_atom": {"Cu–B": {"least_angstrom": 2.01, "mean_angstrom": 3.01, "film_atoms": 18, "film_atoms_near_the_least": 8, "near_means_within_angstrom": 0.35}, "Cu–Mg": {"least_angstrom": 2.31, "mean_angstrom": 2.88, "film_atoms": 18, "film_atoms_near_the_least": 9, "near_means_within_angstrom": 0.35}}, "in_the_top_angstrom_of_a_cell_of_the_bare_face": "2 Mg and 2 B", "area_angstrom2": 103.0, "film_principal_strains": [0.0696, -0.026], "angle_as_laid_between_film_shortest_in_plane_bond_and_face_shortest_repeat_degrees": 27.5, "k_mesh": [3, 2, 1], "crystals": ["MgB₂ is indexed in P6/mmm, with a = 3.067 Å, c = 3.504 Å, as DFT relaxed it. It started from the Crystallography Open Database's entry 1000026, which PET-MAD relaxed first."], "structure_relaxed_by_PET_MAD": {"cell_angstrom": [[-4.424, -8.069, 0.0], [8.336, -8.069, 0.0], [0.0, 0.0, 27.241]], "elements": ["B", "B", "B", "B", "B", "B", "Mg", "Mg", "Mg", "B", "B", "B", "B", "B", "B", "Mg", "Mg", "Mg", "B", "B", "B", "B", "B", "B", "Mg", "Mg", "Mg", "B", "B", "B", "B", "B", "B", "Mg", "Mg", "Mg", "B", "B", "B", "B", "B", "B", "Mg", "Mg", "Mg", "B", "B", "B", "B", "B", "B", "Mg", "Mg", "Mg", "B", "B", "B", "B", "B", "B", "Mg", "Mg", "Mg", "B", "B", "B", "B", "B", "B", "Mg", "Mg", "Mg", "B", "B", "B", "B", "B", "B", "Mg", "Mg", "Mg", "B", "B", "B", "B", "B", "B", "Mg", "Mg", "Mg", "Cu", "Cu", "Cu", "Cu", "Cu", "Cu", "Cu", "Cu", "Cu", "Cu", "Cu", "Cu", "Cu", "Cu", "Cu", "Cu", "Cu", "Cu", "Cu", "Cu", "Cu", "Cu", "Cu", "Cu", "Cu", "Cu", "Cu", "Cu", "Cu", "Cu", "Cu", "Cu", "Cu", "Cu", "Cu", "Cu", "Cu", "Cu", "Cu", "Cu", "Cu", "Cu", "Cu", "Cu", "Cu", "Cu", "Cu", "Cu", "Cu", "Cu", "Cu", "Cu", "Cu", "Cu", "Cu", "Cu", "Cu", "Cu", "Cu", "Cu", "Cu", "Cu", "Cu", "Cu", "Cu", "Cu", "Cu", "Cu", "Cu", "Cu", "Cu", "Cu"], "positions_angstrom": [[-1.832, -5.111, 5.5], [-0.358, -2.421, 5.5], [-3.307, -7.8, 5.5], [-1.101, -3.777, 5.5], [0.374, -1.087, 5.5], [-2.576, -6.466, 5.5], [-0.191, -10.391, 6.702], [1.284, -7.702, 6.702], [2.759, -5.012, 6.702], [-3.359, -6.904, 6.947], [-1.884, -4.214, 6.947], [-0.41, -1.524, 6.947], [-3.484, -8.585, 7.169], [-2.01, -5.896, 7.169], [-0.535, -3.206, 7.169], [2.857, -10.313, 7.467], [4.332, -7.623, 7.467], [1.382, -13.003, 7.467], [-2.013, -9.391, 7.817], [-0.538, -6.701, 7.817], [0.936, -4.011, 7.817], [-0.58, -8.429, 8.002], [0.895, -5.739, 8.002], [2.37, -3.049, 8.002], [4.413, -12.915, 8.265], [5.888, -10.225, 8.265], [7.363, -7.536, 8.265], [0.972, -9.279, 8.505], [2.446, -6.59, 8.505], [3.921, -3.9, 8.505], [0.96, -11.022, 8.795], [2.435, -8.332, 8.795], [3.91, -5.642, 8.795], [-2.444, -7.407, 9.152], [-0.97, -4.717, 9.152], [0.505, -2.027, 9.152], [2.469, -11.849, 9.34], [3.944, -9.159, 9.34], [5.418, -6.469, 9.34], [3.943, -10.908, 9.618], [5.418, -8.218, 9.618], [2.469, -13.598, 9.618], [-0.99, -9.95, 9.918], [0.486, -7.266, 9.923], [1.955, -4.574, 9.915], [5.407, -11.712, 10.221], [6.882, -9.027, 10.212], [3.936, -14.401, 10.21], [-4.415, -8.078, 10.512], [-2.942, -5.386, 10.518], [-1.47, -2.698, 10.518], [1.994, -9.838, 10.697], [3.458, -7.152, 10.682], [0.515, -12.524, 10.677], [-2.952, -8.879, 11.117], [-1.476, -6.192, 11.103], [-0.007, -3.502, 11.095], [-1.469, -7.942, 11.381], [-0.003, -5.256, 11.366], [1.476, -2.561, 11.372], [3.477, -12.393, 11.569], [4.939, -9.721, 11.57], [6.419, -7.02, 11.507], [0.032, -8.767, 11.788], [1.503, -6.078, 11.786], [2.973, -3.385, 11.775], [0.056, -10.535, 12.005], [1.53, -7.843, 12.043], [2.992, -5.139, 12.003], [-3.419, -6.876, 12.455], [-1.94, -4.193, 12.505], [-0.463, -1.497, 12.472], [1.564, -11.363, 12.604], [3.035, -8.666, 12.624], [4.529, -5.979, 12.546], [3.01, -10.402, 12.941], [4.48, -7.709, 12.887], [1.532, -13.083, 12.878], [-1.859, -9.472, 13.246], [-0.393, -6.761, 13.24], [1.03, -4.097, 13.198], [4.466, -11.215, 13.54], [5.941, -8.52, 13.513], [2.999, -13.901, 13.533], [4.354, -12.895, 13.884], [5.798, -10.199, 13.908], [7.238, -7.488, 13.741], [1.084, -9.402, 13.755], [2.618, -6.629, 13.741], [4.026, -3.974, 13.743], [3.242, -13.172, 15.629], [3.351, -15.732, 15.674], [5.32, -17.136, 15.557], [7.515, -18.393, 15.671], [1.257, -11.674, 15.677], [1.234, -17.088, 15.624], [3.252, -18.586, 15.258], [5.45, -19.799, 15.639], [7.439, -21.312, 15.837], [1.022, -14.458, 14.607], [1.064, -19.848, 15.405], [3.242, -21.125, 15.392], [5.163, -22.542, 15.77], [-0.885, -15.822, 15.764], [5.516, -14.348, 15.265], [7.503, -15.868, 15.58], [5.281, -25.11, 16.01], [-1.029, -18.406, 15.29], [2.873, -11.704, 17.599], [2.814, -14.427, 17.699], [4.929, -15.712, 17.595], [6.95, -17.104, 17.676], [9.053, -18.512, 17.741], [0.695, -15.737, 17.637], [2.768, -17.137, 17.627], [4.82, -18.456, 17.621], [6.932, -19.806, 17.695], [0.75, -13.124, 17.625], [0.606, -18.474, 17.585], [2.671, -19.789, 17.521], [4.754, -21.092, 17.671], [6.826, -22.556, 17.748], [4.949, -13.068, 17.556], [2.611, -22.425, 17.54], [4.622, -23.79, 17.792], [-1.44, -17.172, 17.717], [2.295, -10.374, 19.685], [2.238, -13.064, 19.685], [4.336, -14.408, 19.685], [6.434, -15.753, 19.685], [8.533, -17.098, 19.685], [0.083, -14.408, 19.685], [2.181, -15.753, 19.685], [4.279, -17.098, 19.685], [6.377, -18.443, 19.685], [8.476, -19.788, 19.685], [0.026, -17.098, 19.685], [2.124, -18.443, 19.685], [4.222, -19.788, 19.685], [6.32, -21.133, 19.685], [-0.031, -19.788, 19.685], [2.067, -21.133, 19.685], [4.165, -22.478, 19.685], [6.263, -23.822, 19.685], [3.656, -13.064, 21.741], [3.599, -15.753, 21.741], [5.697, -17.098, 21.741], [7.795, -18.443, 21.741], [1.557, -11.719, 21.741], [1.444, -17.098, 21.741], [3.542, -18.443, 21.741], [5.64, -19.788, 21.741], [7.738, -21.133, 21.741], [1.5, -14.408, 21.741], [1.386, -19.788, 21.741], [3.485, -21.133, 21.741], [5.583, -22.478, 21.741], [-0.655, -15.753, 21.741], [5.754, -14.408, 21.741], [7.852, -15.753, 21.741], [5.526, -25.167, 21.741], [-0.712, -18.443, 21.741]]}, "structure_relaxed_by_DFT": {"cell_angstrom": [[-4.424, -8.069, 0.0], [8.336, -8.069, 0.0], [0.0, 0.0, 27.241]], "elements": ["B", "B", "B", "B", "B", "B", "Mg", "Mg", "Mg", "B", "B", "B", "B", "B", "B", "Mg", "Mg", "Mg", "B", "B", "B", "B", "B", "B", "Mg", "Mg", "Mg", "B", "B", "B", "B", "B", "B", "Mg", "Mg", "Mg", "B", "B", "B", "B", "B", "B", "Mg", "Mg", "Mg", "B", "B", "B", "B", "B", "B", "Mg", "Mg", "Mg", "B", "B", "B", "B", "B", "B", "Mg", "Mg", "Mg", "B", "B", "B", "B", "B", "B", "Mg", "Mg", "Mg", "B", "B", "B", "B", "B", "B", "Mg", "Mg", "Mg", "B", "B", "B", "B", "B", "B", "Mg", "Mg", "Mg", "Cu", "Cu", "Cu", "Cu", "Cu", "Cu", "Cu", "Cu", "Cu", "Cu", "Cu", "Cu", "Cu", "Cu", "Cu", "Cu", "Cu", "Cu", "Cu", "Cu", "Cu", "Cu", "Cu", "Cu", "Cu", "Cu", "Cu", "Cu", "Cu", "Cu", "Cu", "Cu", "Cu", "Cu", "Cu", "Cu", "Cu", "Cu", "Cu", "Cu", "Cu", "Cu", "Cu", "Cu", "Cu", "Cu", "Cu", "Cu", "Cu", "Cu", "Cu", "Cu", "Cu", "Cu", "Cu", "Cu", "Cu", "Cu", "Cu", "Cu", "Cu", "Cu", "Cu", "Cu", "Cu", "Cu", "Cu", "Cu", "Cu", "Cu", "Cu", "Cu"], "positions_angstrom": [[-1.832, -5.111, 5.5], [-0.358, -2.421, 5.5], [-3.307, -7.8, 5.5], [-1.101, -3.777, 5.5], [0.374, -1.087, 5.5], [-2.576, -6.466, 5.5], [-0.191, -10.391, 6.702], [1.284, -7.702, 6.702], [2.759, -5.012, 6.702], [-3.359, -6.904, 6.947], [-1.884, -4.214, 6.947], [-0.41, -1.524, 6.947], [-3.484, -8.585, 7.169], [-2.01, -5.896, 7.169], [-0.535, -3.206, 7.169], [2.857, -10.313, 7.467], [4.332, -7.623, 7.467], [1.382, -13.003, 7.467], [-2.013, -9.391, 7.817], [-0.538, -6.701, 7.817], [0.936, -4.011, 7.817], [-0.58, -8.429, 8.002], [0.895, -5.739, 8.002], [2.37, -3.049, 8.002], [4.413, -12.915, 8.265], [5.888, -10.225, 8.265], [7.363, -7.536, 8.265], [0.972, -9.279, 8.505], [2.446, -6.59, 8.505], [3.921, -3.9, 8.505], [0.96, -11.022, 8.795], [2.435, -8.332, 8.795], [3.91, -5.642, 8.795], [-2.444, -7.407, 9.152], [-0.97, -4.717, 9.152], [0.505, -2.027, 9.152], [2.469, -11.849, 9.34], [3.944, -9.159, 9.34], [5.418, -6.469, 9.34], [3.943, -10.908, 9.618], [5.418, -8.218, 9.618], [2.469, -13.598, 9.618], [-0.984, -9.957, 9.936], [0.491, -7.272, 9.939], [1.964, -4.582, 9.935], [5.41, -11.718, 10.214], [6.886, -9.031, 10.209], [3.94, -14.406, 10.207], [-4.4, -8.084, 10.532], [-2.925, -5.395, 10.536], [-1.453, -2.708, 10.536], [2.0, -9.85, 10.704], [3.462, -7.158, 10.684], [0.521, -12.531, 10.689], [-2.948, -8.884, 11.134], [-1.469, -6.198, 11.116], [-0.0, -3.508, 11.117], [-1.457, -7.95, 11.389], [0.012, -5.266, 11.378], [1.488, -2.572, 11.385], [3.493, -12.412, 11.593], [4.953, -9.738, 11.583], [6.427, -7.028, 11.514], [0.047, -8.781, 11.824], [1.523, -6.094, 11.823], [2.989, -3.402, 11.82], [0.057, -10.542, 12.045], [1.536, -7.85, 12.061], [2.999, -5.151, 12.048], [-3.402, -6.888, 12.494], [-1.919, -4.21, 12.552], [-0.455, -1.513, 12.492], [1.589, -11.386, 12.626], [3.059, -8.691, 12.614], [4.55, -6.003, 12.585], [3.023, -10.416, 12.95], [4.492, -7.723, 12.865], [1.542, -13.104, 12.898], [-1.835, -9.491, 13.262], [-0.368, -6.778, 13.256], [1.069, -4.127, 13.22], [4.485, -11.241, 13.586], [5.948, -8.548, 13.532], [3.032, -13.923, 13.589], [4.381, -12.918, 13.884], [5.798, -10.206, 13.914], [7.186, -7.482, 13.756], [1.126, -9.423, 13.781], [2.649, -6.68, 13.777], [4.064, -3.992, 13.788], [3.271, -13.119, 15.643], [3.355, -15.698, 15.672], [5.337, -17.114, 15.587], [7.529, -18.374, 15.699], [1.267, -11.635, 15.717], [1.227, -17.064, 15.635], [3.25, -18.572, 15.273], [5.462, -19.746, 15.658], [7.424, -21.301, 15.862], [1.06, -14.461, 14.719], [1.067, -19.82, 15.459], [3.276, -21.099, 15.432], [5.173, -22.522, 15.786], [-0.893, -15.796, 15.83], [5.562, -14.304, 15.268], [7.51, -15.854, 15.612], [5.278, -25.085, 16.025], [-1.018, -18.378, 15.322], [2.883, -11.694, 17.622], [2.82, -14.4, 17.696], [4.937, -15.681, 17.592], [6.963, -17.086, 17.696], [9.068, -18.489, 17.762], [0.714, -15.719, 17.644], [2.788, -17.114, 17.621], [4.827, -18.438, 17.643], [6.942, -19.784, 17.706], [0.753, -13.112, 17.631], [0.613, -18.446, 17.6], [2.676, -19.764, 17.538], [4.765, -21.074, 17.681], [6.838, -22.531, 17.774], [4.962, -13.054, 17.573], [2.627, -22.411, 17.565], [4.644, -23.772, 17.803], [-1.44, -17.171, 17.726], [2.293, -10.359, 19.682], [2.236, -13.049, 19.682], [4.334, -14.394, 19.682], [6.433, -15.738, 19.682], [8.531, -17.083, 19.682], [0.081, -14.394, 19.682], [2.179, -15.738, 19.682], [4.278, -17.083, 19.682], [6.376, -18.428, 19.682], [8.474, -19.773, 19.682], [0.024, -17.083, 19.682], [2.122, -18.428, 19.682], [4.22, -19.773, 19.682], [6.319, -21.118, 19.682], [-0.033, -19.773, 19.682], [2.065, -21.118, 19.682], [4.164, -22.463, 19.682], [6.262, -23.808, 19.682], [3.654, -13.049, 21.738], [3.597, -15.738, 21.738], [5.695, -17.083, 21.738], [7.794, -18.428, 21.738], [1.556, -11.704, 21.738], [1.442, -17.083, 21.738], [3.54, -18.428, 21.738], [5.638, -19.773, 21.738], [7.737, -21.118, 21.738], [1.499, -14.394, 21.738], [1.385, -19.773, 21.738], [3.483, -21.118, 21.738], [5.581, -22.463, 21.738], [-0.656, -15.738, 21.738], [5.752, -14.394, 21.738], [7.85, -15.738, 21.738], [5.524, -25.152, 21.738], [-0.713, -18.428, 21.738]]}, "run_times": ["search of a film's placings with PET-MAD (162 atoms): 116 s on 16 vCPUs (AMD EPYC).", "r²SCAN+rVV10 relaxation of a slab, 5 runs (72 to 162 atoms): 41 to 1,171 s each on 16 vCPUs (Intel Xeon)."]}